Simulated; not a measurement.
{"formula": "Sc2Rh5In", "space_group": "Pbam", "property": "orbital make-up of the electronic states", "method": {"name": "r²SCAN, with Löwdin's projections of the states", "program": "our DFT code", "known_error": "In our tests on 61 crystals, our DFT code and VASP agreed within 0.05 eV on a centre and 1 point on a share nine times in ten, but another choice of orbitals often changes a share by 10 to 60% of itself, and typically moves a centre by 0.1 eV, or by 0.3 for an early metal's d and 0.7 for a metal's p."}, "notes": ["Our DFT code projects the states on free atoms' orbitals, made orthogonal by Löwdin's method, and our own script averages over energy, so counts and shares are approximate.", "A shell's centre is the mean energy of the middle 80% of its filled states, over all its element's atoms, and its marks are the means around their 10% and 90% points. Its count includes its share of the bonds, so a formally empty shell has one too.", "Energies are from the Fermi level, and states are counted down to −12 eV, or −17 for Sc 3d, In 5s and In 5p. A shell may have gaps between its marks, so its centre is a mean and needn't be a level. Weight in a distant band can pull a mark far out, and the centre too.", "Densities of states are of both spins, and are converged to about 5%, except beside narrow peaks and in dips. Those at the Fermi level are averaged over about 0.1 eV, so beside a steep edge they take in its tail.", "The rest of the states lies in shells that aren't named, such as most elements' outer s, or in no orbital, as between the atoms. Most metals' empty p shells aren't projected on, so their neighbours' counts and shares take in part of that weight.", "The d shell of Sc is wide enough to take in part of the neighbours' states, so its weight in the filled states and at the Fermi level can be too high.", "These states are calculated without spin–orbit coupling, which would split In 5p."], "values": {"filled_shells": {"Sc 3d": {"electrons_per_atom": 1.8, "centre_eV": -2.35, "lower_mark_eV": -4.3, "upper_mark_eV": -0.4}, "Rh 4d": {"electrons_per_atom": 8.3, "centre_eV": -2.29, "lower_mark_eV": -4.0, "upper_mark_eV": -0.7}, "In 5s": {"electrons_per_atom": 1.1, "centre_eV": -6.44, "lower_mark_eV": -7.6, "upper_mark_eV": -2.4}, "In 5p": {"electrons_per_atom": 2.3, "centre_eV": -3.03, "lower_mark_eV": -4.9, "upper_mark_eV": -0.5}}, "states_at_the_fermi_level_per_eV_per_atom": 0.72, "mean_states_per_eV_per_atom_in_ranges_from_the_fermi_level": {"−1.5 to 0 eV": 1.3, "−0.3 to 0 eV": 0.83, "0 to 0.3 eV": 0.73, "0 to 1.5 eV": 0.34}, "shares_at_the_fermi_level_percent": {"Rh 4d": 68, "Sc 3d": 12, "In 5p": 7, "In 5s": 1, "the rest": 13}, "states_at_the_fermi_level_per_eV_per_atom_of_its_element": {"Sc 3d": 0.34, "Rh 4d": 0.78, "In 5s": 0.04, "In 5p": 0.4}}, "structure": {"cell": {"a": 5.506, "b": 10.973, "c": 4.133}, "sites": [["Sc", "4g", 0.1937, 0.1386, 0], ["Rh", "2b", 0, 0, 0.5], ["Rh", "4g", 0.2097, 0.3819, 0], ["Rh", "4h", 0.0528, 0.7556, 0.5], ["In", "2d", 0, 0.5, 0.5]], "relaxed_in": "r²SCAN", "starting_structure": "a calculated one from the Alexandria database"}, "ground_state": {"method": "r²SCAN", "program": "our DFT code", "energy_above_hull_meV_per_atom": 50, "magnetic_order": "none"}, "notes_on_the_results": {"notes": ["Within 1.5 eV of the Fermi level the density of states, per eV and atom and averaged over about 0.1 eV, is highest (1.79) at −1.35 eV. Within 1.5 eV of the Fermi level it is lowest (0.069) at +1.15 eV."]}, "run_times": {"this_property": ["Our DFT code, r²SCAN single point with density of states (16 atoms, 252 k-points, 1,152-point k-mesh for the density of states): 58 s on 16 vCPUs (Intel Xeon)."]}}